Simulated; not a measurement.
{"formula": "Sr2TmNbO6", "space_group": "Imm2", "property": "refractive index and optical absorption", "method": {"name": "r²SCAN by independent particles, moved to HSE06's gap, without excitons, local fields, phonons or spin–orbit coupling", "program": "our DFT code"}, "notes": ["The 4f electrons of Tm are held in the core, so every transition from or to them is missing, and the real crystal can absorb light below these onsets.", "The onsets share the error of HSE06's gap. In our tests on 35 oxides of early transition metals to which it gave over 4 eV, HSE06's gap was always wider than the measured one, mostly an edge of absorption, by 1.0 eV on average.", "The remaining notes are on the crystal's structure and ground state.", "Tm is calculated as trivalent, with its 4f electrons held in the core, so their moment and levels are left out. Its PAW file is pslibrary's, regenerated with an added f projector that was set by agreement with VASP.", "Tm's empty 4f level may really lie below the conduction band, and narrow the gap.", "The gap in r²SCAN is usually too narrow, unless a real 4f level lies inside it."], "values": {"refractive_index_at_long_wavelengths": 1.99, "electronic_permittivity": 3.98, "refractive_index_at_589_nm": 2.04, "refractive_index_at_589_nm_by_polarisation": {"along a": 2.04, "along b": 2.04, "along c": 2.03}, "birefringence_at_long_wavelengths": 0.004, "birefringence_at_589_nm": 0.005, "abbe_number": 32, "onset_of_direct_absorption_at_1_per_μm_eV": 4.92, "onset_above_band_gap_eV": 0.39, "onset_of_direct_absorption_at_10_per_μm_eV": 5.17, "direct_absorption_at_589_nm_per_μm": 0, "efficiency_of_an_ideal_solar_cell_0.5_μm_thick_by_direct_absorption_percent": 0.0}, "structure": {"cell": {"a": 5.847, "b": 8.267, "c": 5.883}, "sites": [["Sr", "4d", 0, 0.2506, 0], ["Tm", "2a", 0, 0, 0.4759], ["Nb", "2b", 0, 0.5, 0.4731], ["O", "4c", 0.2538, 0, 0.1974], ["O", "4c", 0.2684, 0, 0.7201], ["O", "4d", 0, 0.2611, 0.4546]], "relaxed_in": "r²SCAN", "starting_structure": "a calculated one from the Materials Project"}, "ground_state": {"method": "r²SCAN", "program": "our DFT code", "energy_above_hull_meV_per_atom": 53, "magnetic_order_without_4f_moments": "none"}, "notes_on_the_results": {"notes": ["Every transition is moved up by 0.99 eV, which makes the least direct gap 4.54 eV, as in HSE06. That is also its band gap.", "The transition across r²SCAN's least direct gap, at Γ, is forbidden or nearly so: its Kane energy 2|p|²/m is under 0.01 eV. The first transition at that point whose mean Kane energy is 1 eV or more lies 0.52 eV higher.", "Direct absorption that is under 1 per μm, but can still matter in a thick piece, begins at the least direct gap of 4.54 eV.", "Some polarisation reaches 1 per μm at 4.81 eV, and at 5.00 eV all of them do, a spread of 0.19 eV. By axis, it is first reached at 4.81 eV along a, 4.91 eV along b and 5.00 eV along c.", "Up to 12 eV, the mean ε₂, smoothed, has peaks of 6.7 at 6.4 eV, 5.4 at 8.8 eV, 5.2 at 10.0 eV and 4.7 at 11.5 eV.", "The remaining notes are on the crystal's structure and ground state.", "The crystal's relaxation began in space group Pnn2 with 20 atoms in the primitive cell, and ended within 0.03 Å of the higher symmetry of space group Imm2.", "The crystal lies 53 meV per atom above another structure of this formula, one built by analogy with a form of Sr₂LuNbO₆, in space group P2_1/c."], "on_the_method": {"known_error": "We have no test with 4f electrons held in the core, and in our tests on 54 other crystals with direct gaps over 1.2 eV, it missed the refractive index measured below the gap by 3% on average."}}, "run_times": {"this_property": ["Our DFT code, HSE06 single point with band energies (10 atoms, 48 k-points, bands at 2 k-points): 33 s on 16 vCPUs (AMD EPYC).", "Our DFT code, r²SCAN single point with independent-particle optics, 2 runs (10 atoms, 5×5×5 k-mesh): 14 s (1 k-point for the optics, 38 empty bands) and 2.0 min (51 empty bands) on 4 vCPUs (AMD EPYC).", "Together these used 18 vCPU-minutes."]}}